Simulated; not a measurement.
{"formula": "PdP2S6", "space_group": "C2", "property": "Raman spectrum", "method": {"name": "harmonic modes at Γ, from force constants by displacements in r²SCAN+rVV10, and Born charges and Raman tensors by perturbation theory in r²SCAN, with Placzek's formula for a powder's areas at 532 nm and 300 K, off resonance", "program": "The DFT code, with our own scripts for the modes, their symmetries and their areas", "known_error": "In our tests on 40 insulators, half of 110 measured Raman lines were met within 1.4%, and nine in ten within 7%; the line of largest area was the one that is measured strongest in 8 of 10 crystals (whose spectra we took from memory), and no efficiency was set against a measured one."}, "notes": ["Strongest means of largest area. Widths aren't calculated, and a narrow line may stand taller.", "Only a few kinds of bond are examined in naming a mode's motion, so it may also stretch others.", "Stability away from Γ wasn't calculated."], "caution": "Some of these results are doubtful; see the notes after them.", "structure": {"cell": {"a": 5.796, "b": 10.041, "c": 6.71, "beta": 106.09}, "sites": [["Pd", "2a", 0, 0, 0], ["P", "4c", 0.0541, 0.6668, 0.1678], ["S", "4c", 0.2357, 0.8402, 0.2465], ["S", "4c", 0.2389, 0.1591, 0.244], ["S", "4c", 0.2406, 0.0012, 0.7556]], "relaxed_in": "r²SCAN+rVV10", "starting_structure": "a calculated one from the Alexandria database"}, "values": {"lines_allowed_by_symmetry": 24, "strongest_line_cm-1": 285, "strongest_line_percent_of_area": 27, "strongest_line_efficiency_1e-9_per_cm_per_sr": 40000, "total_efficiency_1e-9_per_cm_per_sr": 150000, "lines": [{"frequency_cm-1": 101, "symmetry": "B", "area_percent_of_strongest": "<1", "kinetic_energy_and_motion": "S 94%; turns P₂S₆ groups"}, {"frequency_cm-1": 104, "symmetry": "A", "area_percent_of_strongest": 1, "kinetic_energy_and_motion": "S 94%"}, {"frequency_cm-1": 143, "symmetry": "B", "area_percent_of_strongest": "<1", "kinetic_energy_and_motion": "S 86%; turns P₂S₆ groups"}, {"frequency_cm-1": 148, "symmetry": "B", "area_percent_of_strongest": 4, "kinetic_energy_and_motion": "S 90%; bends P₂S₆ groups"}, {"frequency_cm-1": 151, "symmetry": "A", "area_percent_of_strongest": 6, "kinetic_energy_and_motion": "S 92%; bends P₂S₆ groups"}, {"frequency_cm-1": 167, "symmetry": "A", "area_percent_of_strongest": 24, "kinetic_energy_and_motion": "S 100%; bends P₂S₆ groups"}, {"frequency_cm-1": 176, "symmetry": "B", "area_percent_of_strongest": "<1", "kinetic_energy_and_motion": "P 51%, Pd 29%, S 20%"}, {"frequency_cm-1": 203, "symmetry": "B", "area_percent_of_strongest": 6, "kinetic_energy_and_motion": "Pd 48%, S 34%, P 18%"}, {"frequency_cm-1": 204, "symmetry": "A", "area_percent_of_strongest": 8, "kinetic_energy_and_motion": "Pd 48%, S 34%, P 18%"}, {"frequency_cm-1": 210, "symmetry": "B", "area_percent_of_strongest": 33, "kinetic_energy_and_motion": "S 76%, P 24%; bends P₂S₆ groups"}, {"frequency_cm-1": 211, "symmetry": "A", "area_percent_of_strongest": 33, "kinetic_energy_and_motion": "S 76%, P 24%; bends P₂S₆ groups"}, {"frequency_cm-1": 281, "symmetry": "A", "area_percent_of_strongest": 33, "kinetic_energy_and_motion": "S 89%; bends P₂S₆ groups"}, {"frequency_cm-1": 284, "symmetry": "B", "area_percent_of_strongest": 9, "kinetic_energy_and_motion": "S 87%; bends P₂S₆ groups"}, {"frequency_cm-1": 285, "symmetry": "A", "area_percent_of_strongest": 100, "kinetic_energy_and_motion": "S 95%; bends P₂S₆ groups"}, {"frequency_cm-1": 291, "symmetry": "B", "area_percent_of_strongest": 17, "kinetic_energy_and_motion": "S 82%; bends P₂S₆ groups"}, {"frequency_cm-1": 294, "symmetry": "A", "area_percent_of_strongest": 18, "kinetic_energy_and_motion": "S 82%; bends P₂S₆ groups"}, {"frequency_cm-1": 320, "symmetry": "B", "area_percent_of_strongest": "<1", "kinetic_energy_and_motion": "S 68%, Pd 25%; stretches Pd–S"}, {"frequency_cm-1": 377, "symmetry": "A", "area_percent_of_strongest": 3, "kinetic_energy_and_motion": "S 87%"}, {"frequency_cm-1": 438, "symmetry": "B", "area_percent_of_strongest": "<1", "kinetic_energy_and_motion": "S 76%, P 24%; stretches P–S symmetrically"}, {"frequency_cm-1": 557, "symmetry": "A", "area_percent_of_strongest": 8, "kinetic_energy_and_motion": "P 60%, S 40%; stretches P–S antisymmetrically"}, {"frequency_cm-1": 557, "symmetry": "B", "area_percent_of_strongest": 9, "kinetic_energy_and_motion": "P 60%, S 40%; stretches P–S antisymmetrically"}, {"frequency_cm-1": 581, "symmetry": "A", "area_percent_of_strongest": 6, "kinetic_energy_and_motion": "P 84%, S 16%"}, {"frequency_cm-1": 583, "symmetry": "B", "area_percent_of_strongest": 24, "kinetic_energy_and_motion": "P 58%, S 42%; stretches P–S antisymmetrically"}, {"frequency_cm-1": 588, "symmetry": "A", "area_percent_of_strongest": 26, "kinetic_energy_and_motion": "P 58%, S 42%; stretches P–S antisymmetrically"}], "optical_modes_by_where_symmetry_allows_them": {"Raman and infrared": "12A + 12B"}, "mean_electronic_permittivity": 10.94}, "ground_state": {"method": "r²SCAN+rVV10", "program": "dft", "energy_above_hull_meV_per_atom": 48, "magnetic_order": "none"}, "notes_on_the_results": {"notes": ["In the vibration at 285 cm⁻¹, with the largest move of an atom taken as 0.1 Å, the first-order changes of length include +0.04 Å for P–P (2.16 Å long) and +0.02 to +0.09 Å for Pd–S (2.43 Å long).", "For the three strongest lines, the sites with at least 15% of the kinetic energy are: S3 (57%) and S2 (31%) in the A line at 285 cm⁻¹; S1 (32%), S3 (26%), P (24%) and S2 (18%) in the B line at 210 cm⁻¹; S1 (77%) in the A line at 281 cm⁻¹. An element's sites are numbered in the structure's order.", "With a least direct gap of only 0.95 eV in r²SCAN+rVV10, the Raman strengths are rough, and in our test a gap of 1.2 eV gave ZnO the wrong strongest line. They grow fast as a gap narrows, so any error in the gap shows in them, and a laser of 2.33 eV that is near the real gap, or above it, gives other strengths, by resonance.", "Polar modes are given at their transverse frequencies, with only the Raman area that is scattered within about 15 cm⁻¹ of those. Their longitudinal and oblique waves scatter at other frequencies, up to 596 cm⁻¹, and are left out of the lines, the total and the shares.", "The remaining notes are on the crystal's structure and ground state.", "At its size, the gap in r²SCAN+rVV10 is typically 20 to 40% too narrow, by our tests, and can be under half the real one."]}, "run_times": {"this_property": ["r²SCAN+rVV10 finite-difference Γ-point phonons with their ground state (9 atoms, 108 k-points): 2.6 min on 16 vCPUs (Intel Xeon).", "r²SCAN DFPT permittivity and Born charges with their ground state (9 atoms, 108 k-points, further k-points of its own for the field's response): 36 s on 16 vCPUs (Intel Xeon).", "r²SCAN DFPT Raman tensors and χ⁽²⁾ with their ground state (9 atoms, 4×4×4 k-mesh, 294-point k-mesh for the density and further k-points of its own for the field's response): 4.2 min on 16 vCPUs (Intel Xeon).", "Together these used 2.0 vCPU-hours."]}}